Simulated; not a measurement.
{"formula": "ZnS", "space_group": "P6_3mc", "property": "core-level shift in X-ray photoemission", "of": {"line": "Zn 2p", "reference": "zinc, in space group 194"}, "method": {"name": "r²SCAN without spin–orbit coupling, with a core electron taken out of one atom in a supercell of 108 atoms, and the valence electrons relaxed (ΔSCF). Our own script subtracts the reference crystal's result", "program": "VASP 6.6.1, with our DFT code and pydefect 0.10.1 for a charged supercell's images", "known_error": "In our tests on 31 lines of mostly covalent crystals with a gap and no oxygen or halogen, it missed the measured shifts by 0.3 eV on average, usually too high, and by about 0.9 in diamond, AlN and ZnS, while in ionic oxides most shifts were about 1 eV too high."}, "notes": ["The hole leaves the supercell charged. The screening part includes a correction of +0.26 eV for its periodic images, with the electrons' permittivity of 5.4 that our DFT code gives in r²SCAN.", "Counted from the valence band's top, as the known error's measurements of such crystals are too, a shift tells as much of that top as of the atom's charge. Counted from the Fermi level, as most spectra are, the line would lie higher by up to that top's real distance from the conduction band. The top is r²SCAN's, whose error differs between kinds of state, so a small shift between two crystals with unlike tops may be the functional's.", "The sites of Zn are numbered as the structure lists them, and a value without a site is the mean over its atoms.", "A positive shift is a higher binding energy than the reference's. The initial-state part is from the level's depth in the ground state, and the screening part is positive where the hole is screened less well than in the reference. Satellites, vibrations and surfaces are left out.", "The level's depth is from the crystal's own cell, and the screening part from two runs of the supercell with the same settings, with the hole and without. There the hole's atom is a species of its own, and the others may have softer PAW files.", "The reference was calculated at its measured structure.", "The remaining notes are on the crystal's structure and ground state.", "The gap in r²SCAN is typically 20 to 30% too narrow, by our tests."], "values": {"binding_energy_from_the_valence_band_top_eV": 1020.97, "binding_energy_shift_eV": -0.83, "initial_state_part_eV": -2.09, "screening_part_eV": 1.26, "binding_energy_from_the_valence_band_top_by_site_eV": {"Zn1": 1020.98, "Zn2": 1020.97, "Zn3": 1020.98}, "binding_energy_shift_by_site_eV": {"Zn1": -0.82, "Zn2": -0.83, "Zn3": -0.82}, "initial_state_part_by_site_eV": {"Zn1": -2.08, "Zn2": -2.09, "Zn3": -2.08}, "screening_part_by_site_eV": {"Zn1": 1.26, "Zn2": 1.26, "Zn3": 1.26}, "counted_from": "the valence band's top", "reference_counted_from": "the Fermi level"}, "structure": {"cell": {"a": 3.81, "c": 18.689}, "sites": [["Zn", "2a", 0, 0, 0], ["Zn", "2b", "1/3", "2/3", 0.1668], ["Zn", "2b", "1/3", "2/3", 0.8332], ["S", "2a", 0, 0, 0.1251], ["S", "2b", "1/3", "2/3", 0.2916], ["S", "2b", "1/3", "2/3", 0.9581]], "relaxed_in": "r²SCAN", "starting_structure": "a calculated one from the Materials Project"}, "ground_state": {"method": "r²SCAN", "program": "our DFT code", "energy_above_hull_meV_per_atom": 0, "magnetic_order": "none"}, "run_times": {"this_property": ["Our DFT code, r²SCAN DFPT permittivity and Born charges with their ground state (12 atoms, 128 k-points, further k-points of its own for the field's response): 18 s on 16 vCPUs (AMD EPYC).", "pydefect, image-charge correction: 2 s on 4 vCPUs (AMD EPYC).", "Its runs, timed or not, include those on its reference."]}}